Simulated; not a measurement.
{"formula": "AgAuV2S4", "space_group": "P-3m1", "property": "effective masses", "method": {"name": "r²SCAN without spin–orbit coupling or phonons, as the bare bands' conductivity masses, averaged over each edge's carriers at 300 K", "program": "The DFT code and BoltzTraP2 26.3.1", "known_error": "Our tests don't cover masses that fail their checks, or that are from a gap under 0.1 eV."}, "notes": ["The remaining notes are on the crystal's structure and ground state.", "r²SCAN can choose the wrong magnetic order, or give one to a crystal that really has none."], "caution": "Some of these results are doubtful; see the notes after them.", "values": {"electron_mass_mₑ": null, "hole_mass_mₑ": null}, "structure": {"cell": {"a": 3.25, "c": 15.154}, "sites": [["Ag", "1a", 0, 0, 0], ["Au", "1b", 0, 0, 0.5], ["V", "2d", "1/3", "2/3", 0.2524], ["S", "2c", 0, 0, 0.1581], ["S", "2c", 0, 0, 0.3465]], "relaxed_in": "r²SCAN", "starting_structure": "a calculated one from the Open Quantum Materials Database"}, "ground_state": {"method": "r²SCAN", "program": "dft", "energy_above_hull_meV_per_atom": 4, "magnetic_order": "antiferromagnetic"}, "notes_on_the_results": {"notes": ["Carrier masses, by BoltzTraP2 on the DFT code's bands in r²SCAN without spin–orbit coupling, whose gap is 0.09 eV. They are averaged over the carriers in all of a band edge's valleys at 300 K, with one relaxation time, and over magnetic domains. The figures in these notes are only a guide, and aren't given as values.", "Electrons: 0.46 mₑ in the ab plane and 0.23 along c, with a harmonic mean of 0.35. Their density-of-states mass, with all bands and valleys, is 0.60 mₑ. At the edge's own wavevector, the next band of its spin lies 0.34 eV higher. Among the states within 0.1 eV of the edge, that vertical distance falls to about 0.13 eV.", "Holes: 1.69 mₑ in the ab plane and 2.44 along c, with a harmonic mean of 1.88. Their density-of-states mass, with all bands and valleys, is 4.69 mₑ. At the edge's own wavevector, the next band of its spin lies 0.12 eV lower. Among the states within 0.1 eV of the edge, that vertical distance falls to zero.", "The magnetic cell is twice as large as the crystal's primitive cell. That folds the bands, so the next band can be the same one, brought from another wavevector.", "With a gap under 0.1 eV the masses are unsure, since a slight error in the levels could close it, or change a light mass greatly.", "The remaining notes are on the crystal's structure and ground state.", "In its magnetic order, a distortion strains the crystal by up to 0.5% and shifts atoms by up to 0.04 Å, which is averaged out in the structure that is given.", "Calculated moments can open a gap as narrow as this crystal's in one that is really a metal, as r²SCAN's do in TaSe₂, though a real gap may also be wider."]}, "run_times": {"this_property": ["r²SCAN single point with band energies, 7 runs (16 atoms, 486 k-points, spin-polarised): from 27 s (bands at 2 k-points) to 66 s (bands at 278 k-points) on 16 vCPUs (AMD EPYC), summing to 5.6 min.", "BoltzTraP2, band interpolation and Boltzmann transport (16 atoms, 8 bands, 809 irreducible k-points): 30 s on 4 vCPUs (Intel Xeon).", "Together these used 91 vCPU-minutes."]}}